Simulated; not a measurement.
{"formula": "La3Co3Zn", "space_group": "Cmcm", "property": "magnetic ground state among collinear orders", "method": {"name": "r²SCAN", "program": "dft", "known_error": "On metals of V to Ni other than oxides and halides in our tests, it told rightly whether a magnet has a net moment or is an antiferromagnet in 82 of 96, made strong magnets' net moments 14% too large on average, and gave moments to 13 of 22 that have no magnetic order. Its competing phases and elements may have used any of our builds. Put on one zero, their energies agreed within 0.13 meV per atom in nine of ten, but about one magnetic run in fifty ended in another state."}, "notes": ["The moments are spins alone, and a site's is that within a sphere whose radius is about 0.4 of its atom's shortest bond.", "A label such as La1 counts that element's sites, in the structure's order.", "r²SCAN puts the magnetic metals Cr, Fe and Co too low in energy beside many of their compounds, so one that has been made can seem unstable, most of all where that element is among its competing phases.", "Plain r²SCAN's moments in the antiferromagnetic metals that we tested were about right where the measured ones are large, but 1 to 2 μB too high where those are about 2 μB or less. Plain r²SCAN also gives moments, small or large, to many metals that have no magnetic order."], "caution": "Some of these results are doubtful; see the notes after them.", "structure": {"cell": {"a": 4.429, "b": 10.829, "c": 12.631}, "sites": [["La", "4c", 0, -0.0252, 0.25], ["La", "8f", 0, 0.2646, 0.1053], ["Co", "4c", 0, 0.6496, 0.25], ["Co", "8f", 0, 0.4388, 0.5822], ["Zn", "4a", 0, 0, 0]], "relaxed_in": "r²SCAN", "starting_structure": "a calculated one from the Alexandria database"}, "values": {"magnetic_order": "antiferromagnetic", "kind_of_order_is_decided_in_this_method": true, "net_moment_μB_per_formula_unit": 0.0, "site_moments_μB": {"La1": [0.08, -0.08], "La2": [0.14, -0.14], "Co1": [1.53, -1.53], "Co2": [1.56, -1.56], "Zn": [0.03, -0.03]}, "list_of_orders": [{"order": "the ground state's order (spins opposed in none of the Co2–Co2 pairs at 2.46 Å, none of the Co1–Co1 pairs at 4.43 Å and all of the Co2–Co2 pairs at 5.01 Å)", "energy_meV_per_magnetic_atom": -43}, {"order": "spins opposed in none of the Co2–Co2 pairs at 2.46 Å, all of the Co1–Co1 pairs at 4.43 Å and half of the Co2–Co2 pairs at 5.01 Å", "energy_meV_per_magnetic_atom": -7.8}, {"order": "parallel spins", "energy_meV_per_magnetic_atom": 0}]}, "ground_state": {"method": "r²SCAN", "program": "dft", "energy_above_hull_meV_per_atom": 77}, "notes_on_the_results": {"notes": ["By their coarse meshes of k-points, the list's energies can be several meV off.", "The crystal's relaxation moved far from the starting structure.", "Spins are parallel out to 5.07 Å, and opposed in all of the Co2–Co2 pairs at 5.09 Å and in all of the Co1–Co2 pairs at 5.41 Å. The spins form alternating (100) layers, 2.2 Å apart.", "This is the lowest state found from 27 collinear starts. The list's distances and energies, per Co, are from rougher runs with fewer k-points, on the structure relaxed from parallel spins. With the two compared states relaxed and with the full k-points, this state lies 46 meV per Co below parallel spins. The list leaves out further states, from +45 up."]}}